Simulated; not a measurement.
{"material": "amorphous SiO₂/largely crystalline HfO₂ with an oxide layer of 75% Y and 25% W", "family": "dipole layers between amorphous silica and largely crystalline hafnia", "design": {"dopant": "Y", "codopant": "W", "share": 25}, "added_cations_1e14_per_cm2": {"W": 1.81, "Y": 5.44}, "method": "Learned potentials made this structure. NEP89 quenched the two films, and PET-MAD relaxed them, and then, with every mass set to 25 u, melted the middle of the stack at 5000 K, held it at 3200 K for 4.5 ps, cooled it to 1400 K in 9 ps and then to 100 K, and relaxed it. r²SCAN at 500 eV (PAW, Γ point, dipole correction) then relaxed it for up to 12 steps, towards 0.12 eV/Å. Atoms tagged 0 stayed where the potentials put them, and those tagged 2 moved as one body. The undoped stacks' and crystalline oxides' values were calculated beforehand in the DFT code, with the same PAW files. A threshold shift is the vacuum step of a blank, which is the same stack with a layer of HfO₂, less this stack's.", "check_against_measurements": "This method missed its check: for six elements, differences between mean shifts were 0.32 V off, where 0.25 was allowed and predicting no change gives 0.44. That supports a large change's direction, and not its size. The other quantities are unchecked. No measured shift was compared for W. Measured with Y alone, in other stacks: −0.14 V for 0.1 nm of its oxide, and −0.22 V for 0.7 nm (Zheng et al., IEEE Transactions on Electron Devices, 2022).", "limits": "There is no silicon channel, gate metal or fixed charge, and the layer was put at the interface by hand. The potentials have no explicit long-range electrostatics. PET-MAD's energies favour large dipoles more than r²SCAN's do, so it probably exaggerates differences between layers. The slab's free faces can set its gap. The melt's height is fixed by an assumed volume for each oxide, which the added thickness mostly repeats.", "note": "This is one small glass. Its step scatters from glass to glass by 0.6 to 1.2 V, depending on the layer, so only the mean of many is a prediction. A state's shares are as the DFT code divides it among the atoms, and another division would give other shares.", "zero_of_the_shifts": "The blank only adds HfO₂ to HfO₂, which should shift nothing, yet its vacuum step lies 0.26 ± 0.05 V from that of the stack with no layer, for an unknown cause. So the zero of these shifts is unsure by about that much, and those from the blank were mostly more negative than the measured ones.", "threshold_shift_of_all_cells_V": {"mean": -0.401, "standard_error": 0.072, "cells": 128, "mean_from_the_stack_with_no_layer": -0.137}, "r2SCAN": {"vacuum_step_hafnia_less_silica_eV": -2.221, "slab_gap_eV": 2.528, "highest_filled_state_shares": {"O": 0.96, "Si": 0.02, "Hf": 0.0, "Y": 0.02, "W": 0.0}, "lowest_empty_state_shares": {"O": 0.39, "Si": 0.01, "Hf": 0.04, "Y": 0.01, "W": 0.55}, "threshold_shift_V": 0.541, "largest_force_left_eV_per_angstrom": 0.083, "dopants": {"W": {"effective_coordination_number": 4.54, "oxygen_bond_angstrom": 1.834, "share_of_its_oxygens_on_Si": 0.2, "share_of_its_oxygens_on_Hf": 0.7}, "Y": {"effective_coordination_number": 4.97, "oxygen_bond_angstrom": 2.23, "share_of_its_oxygens_on_Si": 0.39, "share_of_its_oxygens_on_Hf": 0.48}}, "Si_O_Si_bridges": 43, "oxygens_on_one_Si": 10, "O_O_bonds": 0}, "structure_from_the_learned_potentials": {"cell_angstrom": [10.5, 10.5, 30.0], "elements": "O O Si O O Si O Si Si O O O Si O O O O O O O O O O Si O O O O O Si Si O Si Si O O O O Si O O O O Si Si O Si Si Si O O Si Si O Si O O O Si O O O Si O Si O O Si O O O Si O O Hf O O O Hf O Hf O O O O O O Hf O O Hf O O O O O Hf O Hf O Hf O Hf O Hf Hf O Hf Hf Hf O Hf O O Hf O O Hf O Hf O Hf O O O O O O O O Hf Hf O Hf O O O O Hf O Hf O O O O Y W Y O O O O O Y W O Y O Y O O O O O Y O O", "tags": "10111001000001111011110001100110010111100010001010000010110100100001101012122121121112211211112112221122221222212121212211221221111211122221121211111111111111111111111", "positions_angstrom": [[6.895, 7.034, 11.34], [4.267, 9.809, 8.914], [1.187, 0.683, 11.776], [1.66, 4.879, 12.132], [10.12, 0.412, 11.476], [1.011, 0.326, 6.867], [6.202, 9.382, 6.994], [8.551, 0.359, 12.03], [4.406, 6.244, 7.336], [1.91, 1.123, 5.766], [3.037, 5.492, 7.726], [6.726, 3.792, 5.306], [10.164, 8.204, 6.754], [1.077, 6.376, 10.042], [10.1, 3.14, 14.19], [8.493, 0.544, 13.629], [8.707, 3.92, 11.538], [7.624, 4.59, 7.724], [2.668, 8.603, 10.319], [7.933, 4.325, 15.297], [0.415, 7.884, 17.125], [2.177, 0.595, 10.491], [8.337, 10.475, 7.984], [10.288, 6.881, 9.296], [7.386, 8.302, 9.033], [2.033, 4.001, 9.53], [7.991, 9.437, 11.436], [5.408, 3.419, 7.588], [9.9, 5.67, 8.29], [1.659, 6.092, 13.313], [5.848, 6.71, 12.528], [10.489, 1.35, 7.572], [3.357, 1.663, 6.292], [3.178, 7.54, 11.417], [8.288, 2.269, 6.653], [2.376, 3.432, 14.498], [3.442, 6.088, 10.698], [0.034, 0.317, 17.222], [7.863, 8.076, 10.575], [9.252, 4.658, 5.802], [2.946, 2.609, 7.573], [0.332, 9.541, 6.141], [5.416, 5.173, 12.628], [2.288, 4.052, 7.902], [7.985, 3.82, 6.334], [8.599, 2.178, 9.288], [7.912, 2.904, 10.592], [4.647, 9.438, 7.373], [2.731, 9.966, 9.46], [0.233, 6.815, 6.119], [1.908, 10.267, 8.091], [6.268, 4.406, 8.577], [8.918, 1.454, 7.891], [4.84, 5.424, 5.97], [1.122, 2.619, 13.987], [10.433, 8.205, 8.368], [1.945, 7.459, 12.463], [6.582, 3.698, 9.987], [7.622, 9.087, 7.648], [9.26, 7.255, 10.483], [4.16, 0.255, 6.52], [5.475, 5.844, 8.544], [2.058, 5.229, 10.588], [4.175, 7.852, 7.126], [10.364, 5.351, 6.758], [8.543, 8.26, 6.595], [1.026, 4.237, 6.901], [2.164, 0.069, 14.397], [3.725, 0.568, 14.44], [4.233, 2.712, 5.376], [7.579, 1.551, 11.461], [5.255, 3.833, 5.991], [0.211, 9.322, 19.142], [6.698, 0.706, 24.633], [7.007, 2.448, 20.566], [6.701, 4.205, 24.643], [1.447, 0.704, 24.634], [5.596, 9.505, 15.365], [2.742, 9.446, 24.265], [5.62, 9.644, 18.877], [6.986, 5.92, 20.52], [9.468, 2.453, 22.874], [8.135, 0.681, 20.794], [0.356, 2.486, 19.084], [8.195, 7.695, 17.097], [9.14, 7.705, 24.686], [6.746, 5.952, 22.682], [4.252, 4.207, 19.485], [2.852, 0.57, 20.563], [6.743, 9.455, 22.676], [1.7, 6.008, 20.541], [0.322, 0.713, 20.976], [3.076, 5.791, 18.96], [5.681, 7.697, 20.927], [6.747, 2.462, 22.68], [5.505, 7.702, 17.089], [9.598, 4.14, 19.442], [1.495, 5.95, 22.682], [2.745, 2.449, 24.268], [6.699, 7.706, 24.635], [6.965, 9.475, 20.521], [8.14, 4.204, 20.848], [7.994, 9.452, 24.26], [4.215, 9.448, 22.874], [0.081, 0.703, 23.16], [7.995, 2.451, 24.264], [5.585, 0.7, 20.956], [7.995, 5.952, 24.267], [2.744, 5.947, 24.269], [0.08, 7.702, 23.161], [3.888, 7.699, 24.692], [4.365, 0.905, 19.239], [3.893, 4.198, 24.694], [8.385, 2.46, 18.96], [5.329, 7.7, 23.164], [0.368, 7.661, 21.069], [4.217, 5.95, 22.881], [9.574, 0.776, 19.306], [1.447, 7.699, 24.637], [0.084, 4.203, 23.164], [0.242, 5.909, 19.078], [1.62, 9.345, 20.634], [9.139, 0.7, 24.685], [9.466, 9.454, 22.868], [2.977, 6.044, 14.271], [3.887, 0.694, 24.687], [1.497, 2.459, 22.681], [2.845, 7.792, 20.589], [0.35, 4.19, 21.03], [2.846, 4.205, 20.927], [6.867, 9.204, 17.172], [5.334, 4.202, 23.168], [4.376, 1.027, 17.077], [1.741, 2.439, 20.562], [1.142, 1.205, 14.873], [4.22, 2.452, 22.88], [1.493, 9.45, 22.678], [9.143, 4.2, 24.688], [5.329, 0.7, 23.162], [8.125, 7.689, 20.323], [9.423, 7.487, 18.754], [1.45, 4.202, 24.642], [8.185, 9.742, 18.717], [9.467, 5.952, 22.878], [5.598, 4.221, 21.056], [9.037, 4.941, 13.415], [1.178, 9.452, 17.271], [4.395, 7.558, 19.038], [7.02, 0.684, 16.412], [6.41, 7.117, 14.009], [1.781, 10.117, 12.907], [1.368, 2.142, 12.434], [2.084, 9.422, 15.595], [4.544, 7.38, 15.069], [5.239, 0.794, 15.555], [5.721, 5.684, 18.954], [8.267, 2.108, 15.056], [2.672, 9.486, 18.36], [4.349, 4.188, 14.227], [5.057, 5.352, 15.863], [8.304, 5.622, 18.706], [5.612, 2.526, 19.103], [0.21, 6.097, 13.968], [3.118, 2.547, 19.014], [6.962, 5.728, 16.733], [4.547, 7.779, 12.309], [5.85, 2.274, 14.697]]}, "structure_after_r2SCAN": {"cell_angstrom": [10.5, 10.5, 30.0], "elements": "O O Si O O Si O Si Si O O O Si O O O O O O O O O O Si O O O O O Si Si O Si Si O O O O Si O O O O Si Si O Si Si Si O O Si Si O Si O O O Si O O O Si O Si O O Si O O O Si O O Hf O O O Hf O Hf O O O O O O Hf O O Hf O O O O O Hf O Hf O Hf O Hf O Hf Hf O Hf Hf Hf O Hf O O Hf O O Hf O Hf O Hf O O O O O O O O Hf Hf O Hf O O O O Hf O Hf O O O O Y W Y O O O O O Y W O Y O Y O O O O O Y O O", "tags": "10111001000001111011110001100110010111100010001010000010110100100001101012122121121112211211112112221122221222212121212211221221111211122221121211111111111111111111111", "positions_angstrom": [[6.84, 6.848, 11.216], [4.267, 9.809, 8.914], [0.975, 0.613, 11.635], [1.692, 4.806, 12.064], [9.935, 0.317, 11.234], [1.011, 0.326, 6.867], [6.202, 9.382, 6.994], [8.419, 0.242, 11.905], [4.406, 6.244, 7.336], [1.91, 1.123, 5.766], [3.037, 5.492, 7.726], [6.726, 3.792, 5.306], [10.164, 8.204, 6.754], [1.085, 6.394, 10.042], [9.97, 3.008, 14.274], [8.441, 0.463, 13.493], [8.58, 3.732, 11.608], [7.624, 4.59, 7.724], [2.722, 8.636, 10.378], [7.739, 4.062, 15.165], [0.247, 7.504, 16.782], [2.087, 0.596, 10.449], [8.337, 10.475, 7.984], [10.288, 6.881, 9.296], [7.386, 8.302, 9.033], [2.017, 3.981, 9.514], [7.843, 9.278, 11.478], [5.408, 3.419, 7.588], [9.9, 5.67, 8.29], [1.555, 5.998, 13.236], [5.843, 6.491, 12.43], [10.489, 1.35, 7.572], [3.357, 1.663, 6.292], [3.192, 7.497, 11.408], [8.288, 2.269, 6.653], [2.223, 3.196, 14.477], [3.443, 6.087, 10.622], [-0.181, -0.071, 16.914], [7.813, 7.962, 10.552], [9.252, 4.658, 5.802], [2.946, 2.609, 7.573], [0.332, 9.541, 6.141], [5.247, 5.016, 12.497], [2.288, 4.052, 7.902], [7.985, 3.82, 6.334], [8.599, 2.178, 9.288], [7.808, 2.792, 10.571], [4.647, 9.438, 7.373], [2.729, 9.971, 9.459], [0.233, 6.815, 6.119], [1.908, 10.267, 8.091], [6.268, 4.406, 8.577], [8.918, 1.454, 7.891], [4.84, 5.424, 5.97], [0.946, 2.423, 13.98], [10.433, 8.205, 8.368], [1.977, 7.386, 12.47], [6.533, 3.658, 9.974], [7.622, 9.087, 7.648], [9.239, 7.2, 10.477], [4.16, 0.255, 6.52], [5.475, 5.844, 8.544], [2.064, 5.22, 10.537], [4.175, 7.852, 7.126], [10.364, 5.351, 6.758], [8.543, 8.26, 6.595], [1.026, 4.237, 6.901], [1.972, -0.163, 14.179], [3.551, 0.284, 14.141], [4.233, 2.712, 5.376], [7.403, 1.387, 11.316], [5.255, 3.833, 5.991], [0.034, 8.949, 18.832], [6.589, 0.337, 24.291], [6.883, 2.102, 20.222], [6.592, 3.836, 24.301], [1.338, 0.334, 24.292], [5.501, 9.231, 15.014], [2.634, 9.077, 23.922], [5.468, 9.303, 18.575], [6.863, 5.578, 20.182], [9.359, 2.084, 22.532], [8.015, 0.344, 20.489], [0.224, 2.12, 18.749], [8.044, 7.401, 16.816], [9.031, 7.336, 24.344], [6.637, 5.583, 22.339], [4.115, 3.855, 19.148], [2.723, 0.197, 20.21], [6.634, 9.086, 22.334], [1.573, 5.64, 20.203], [0.207, 0.346, 20.642], [2.938, 5.437, 18.65], [5.558, 7.338, 20.602], [6.638, 2.093, 22.337], [5.353, 7.436, 16.8], [9.472, 3.783, 19.105], [1.386, 5.58, 22.339], [2.636, 2.08, 23.925], [6.59, 7.338, 24.293], [6.834, 9.134, 20.186], [8.023, 3.847, 20.512], [7.886, 9.083, 23.918], [4.106, 9.079, 22.532], [-0.028, 0.334, 22.818], [7.886, 2.082, 23.922], [5.462, 0.36, 20.631], [7.886, 5.583, 23.924], [2.635, 5.578, 23.927], [-0.029, 7.333, 22.818], [3.779, 7.33, 24.349], [4.241, 0.557, 18.91], [3.784, 3.829, 24.351], [8.25, 2.105, 18.614], [5.22, 7.331, 22.822], [0.236, 7.284, 20.728], [4.108, 5.581, 22.539], [9.435, 0.416, 18.987], [1.338, 7.33, 24.294], [-0.025, 3.834, 22.822], [0.116, 5.536, 18.742], [1.489, 8.973, 20.282], [9.031, 0.331, 24.343], [9.358, 9.084, 22.526], [2.781, 5.833, 14.273], [3.779, 0.325, 24.345], [1.388, 2.09, 22.338], [2.714, 7.421, 20.294], [0.228, 3.82, 20.689], [2.727, 3.839, 20.601], [6.728, 8.92, 16.855], [5.225, 3.833, 22.826], [4.169, 0.639, 16.778], [1.615, 2.071, 20.213], [1.022, 0.97, 14.784], [4.111, 2.083, 22.538], [1.384, 9.081, 22.335], [9.034, 3.832, 24.345], [5.22, 0.331, 22.819], [7.992, 7.356, 19.987], [9.299, 7.113, 18.43], [1.342, 3.833, 24.3], [8.01, 9.448, 18.412], [9.359, 5.583, 22.535], [5.478, 3.862, 20.712], [8.881, 4.806, 13.414], [0.987, 9.08, 16.945], [4.245, 7.213, 18.728], [6.828, 0.41, 16.173], [6.474, 6.774, 13.916], [1.472, 9.965, 12.714], [1.083, 2.029, 12.393], [1.913, 9.114, 15.297], [4.427, 7.132, 14.808], [5.064, 0.499, 15.253], [5.582, 5.353, 18.632], [8.119, 1.906, 14.985], [2.47, 9.05, 18.054], [4.142, 3.942, 14.024], [4.875, 5.078, 15.638], [8.167, 5.286, 18.403], [5.486, 2.172, 18.762], [0.066, 6.018, 13.777], [2.99, 2.197, 18.691], [6.767, 5.486, 16.468], [4.564, 7.633, 12.344], [5.662, 2.031, 14.499]]}, "run_times": ["melt and quench of 2 cells with the learned potential PET-MAD, 64 runs (167 atoms): 2,083 to 6,681 s each on 4 vCPUs (AMD EPYC, Intel Xeon).", "r²SCAN relaxation, 128 runs (167 atoms): 107 to 625 s each on 16 vCPUs (AMD EPYC, Intel Xeon).", "HSE06 single point, 4 runs (167 atoms): 434 to 575 s each on 16 vCPUs (AMD EPYC)."]}